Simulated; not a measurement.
{"formula": "La3Au3Bi4", "space_group": "I-43d", "property": "core-level binding energy in X-ray photoemission", "of": {"line": "Au 4f7/2"}, "method": {"name": "HSE06 without the valence electrons' spin–orbit coupling, with a core electron taken out of one atom in a supercell of 40 atoms, and the valence electrons relaxed (ΔSCF)", "program": "dft", "known_error": "In our tests without moments, this calculation in HSE06 put 15 measured lines of elements past Ti too low by 0.4 to 2.8 eV, so only differences between one element's crystals should be set against measurements."}, "notes": ["The hole leaves the supercell charged. The DFT code adds 0.07 eV for its periodic images, with the electrons' permittivity of 28.4 that it gives in r²SCAN.", "Counted from the valence band's top, an energy tells as much of that top as of the atom's charge, and a spectrum that is counted from the Fermi level would lie higher.", "If the valence band's top is mainly of the p states of Bi, spin–orbit coupling would raise it, and the energy with it, by tenths of an eV.", "The energies are the calculation's own, with no measured line to set their scale. In the supercell, the DFT code's search for a lower state of the electrons was off. Satellites, vibrations and surfaces are left out.", "The remaining notes are on the crystal's structure and ground state.", "The ground state's band edges weren't searched for again with spin–orbit coupling, so its gap with that may be too wide. The ground state's two gaps alone don't show whether spin–orbit coupling has inverted the bands.", "Without spin–orbit coupling, the gap in r²SCAN+rVV10 of a compound of Pb, Bi or Po can be far wider than the real one, as it is in PbTe and Bi₂Te₃.", "With spin–orbit coupling a gap in r²SCAN+rVV10 is usually too narrow, unless the bands are inverted, so it needn't be nearer the real one than the gap without."], "structure": {"cell": {"a": 10.334}, "sites": [["La", "12a", 0.375, 0, 0.25], ["Au", "12b", 0.875, 0, 0.25], ["Bi", "16c", 0.0874, 0.0874, 0.0874]], "relaxed_in": "r²SCAN+rVV10", "starting_structure": "a calculated one from the Materials Project"}, "values": {"binding_energy_from_the_valence_band_top_eV": 83.54, "counted_from": "the valence band's top"}, "ground_state": {"method": "r²SCAN+rVV10", "program": "dft", "energy_above_hull_meV_per_atom": 0, "magnetic_order": "none"}, "notes_on_the_results": {"notes": ["The same calculation in plain r²SCAN gives 84.70 eV. Part of that difference is the core's own, and alike in all of the element's crystals."]}, "run_times": {"this_property": ["HSE06 single point (20 atoms, 16 k-points): 62 s on 16 vCPUs (AMD EPYC).", "r²SCAN DFPT permittivity and Born charges with their ground state (20 atoms, 4×4×4 k-mesh, 6×6×6 k-mesh for the density and further k-points of its own for the field's response): 3.4 min on 16 vCPUs (AMD EPYC).", "pydefect, image-charge correction: 3 s on 4 vCPUs (AMD EPYC).", "HSE06 ΔSCF core-level binding energy from a ground state and a spin-polarised core-hole run (40 atoms, 2×2×2 k-mesh): 40 min on 32 vCPUs (Intel Xeon).", "r²SCAN+rVV10 single point (20 atoms, 16 k-points): 17 s on 4 vCPUs (AMD EPYC).", "r²SCAN single point (20 atoms, 16 k-points): 15 s on 4 vCPUs (AMD EPYC).", "r²SCAN ΔSCF core-level binding energy from a ground state and a spin-polarised core-hole run (40 atoms, 2×2×2 k-mesh): 90 s on 16 vCPUs (AMD EPYC).", "Together these used 23 vCPU-hours."]}}